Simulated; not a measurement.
{"formula": "Nb5Te4", "space_group": "I4/m", "property": "Bader charges", "method": {"name": "r²SCAN, with Bader's analysis of the density", "program": "our DFT code", "known_error": "In our tests on over 100 crystals, our DFT code's and VASP's mean charges of an element differed by 0.01 e in the median, and by about 0.3 e at most, in perchlorates, where our DFT code's match a calculation with all the electrons."}, "notes": ["Sites are numbered by element in the order of the structure's list, and are given only where an element's atoms differ by 0.05 e or more.", "A Bader charge is not an oxidation state: in a salt it's usually smaller, and in an alloy it also counts how the atoms share the space.", "Our own script averages the atoms' charges, and gives any maximum of the density on a bond between two like atoms of a non-metal or metalloid to those atoms.", "Electrons between the atoms, as in an electride, count as an atom's unless the density has a maximum there.", "The values leave out spin–orbit coupling.", "The remaining notes are on the crystal's structure and ground state.", "A real form can lie above another if it is made at high pressure or temperature. DFT can also misrank two forms, as r²SCAN puts rutile above anatase, and hcp Co above bcc."], "values": {"mean_charges_e": {"Nb": 0.73, "Te": -0.91}, "charges_of_unlike_sites_e": {"Nb1": 0.49, "Nb2": 0.79}, "mean_basin_volumes_Å3": {"Nb": 16.5, "Te": 29.3}}, "structure": {"cell": {"a": 10.377, "c": 3.709}, "sites": [["Nb", "2a", 0, 0, 0], ["Nb", "8h", 0.3131, 0.382, 0], ["Te", "8h", 0.0624, 0.2844, 0]], "relaxed_in": "r²SCAN", "starting_structure": "a measured one from the Crystallography Open Database"}, "ground_state": {"method": "r²SCAN", "program": "our DFT code", "energy_above_hull_meV_per_atom": 17, "magnetic_order": "none"}, "notes_on_the_results": {"notes": ["The remaining notes are on the crystal's structure and ground state.", "The crystal lies 17 meV per atom above another structure of this formula, one from the Materials Project in space group I4/m too, with much the same sites but 8% larger in volume."]}, "run_times": {"this_property": ["Our DFT code, r²SCAN single point with Bader charges (9 atoms, 648 k-points): 11 s on 16 vCPUs (Intel Xeon)."]}}